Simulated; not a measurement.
{"case": "Ga in place of Ge or Si at the interface of Ge on Si(001)", "method": "The results below are calculated by density functional theory, and not measured. Each follows the name of its functional. The learned potential PET-MAD relaxed 161 starting structures. From its lowest and displacements of the best, r²SCAN in our DFT code (PAW, 500 eV, Gaussian smearing of 0.1 eV) relaxed 20 to 0.02 eV/Å on a shifted 3×3 k-mesh, and gave the listed sites' values on 7×7. The cell keeps the clean superlattice's size. HSE06, also in our DFT code, ran on the whole cell at r²SCAN's structures. Its value is its difference from r²SCAN on 3×3, added to r²SCAN's. Taking that on 2×2 instead moves the energies and shifts that are given by up to 0.01 eV. Band edges are the bulk crystal's in the same functional, placed in the cell by the potential at its atoms. For the lower density, only each region's lowest site, and any undistorted rival of a distorted one, were relaxed again by r²SCAN in a wider cell, with spin where they had it and values on 4×4. The meshes leave a change of under about 0.03 eV between the densities unresolved. A site has spin only where a moment is given. Nothing has spin–orbit coupling.", "check_against_measurements": "Eight partition energies, of B, P and As between Si or Ge and SiGe and of Be and Zn at junctions on GaAs and InP, were compared with values worked out from measured concentrations, after scaling to the measured alloy where that differed. r²SCAN had the preferred side right in all eight and missed them by 0.05 eV (root mean square), and HSE06 by 0.07 eV, against 0.12 eV for guessing no preference. Arsenic was tested only against Ge, and the values on Si are means over two ordered alloys, of which that with 25% Ge gave P no preference. No measurement tested the segregation energies to the interface itself, the shifts, the offsets, any interstitial, any other dopant or host, or any other sort of junction.", "numerical_checks": "In 13 cases at such junctions, r²SCAN single points in VASP came within 0.02 eV of our DFT code's for one segregation energy each and any shift, and a finer k-mesh moved those by up to 0.02 eV. A longer search found no lower site for that energy. In eight more, with Li, Na, Cu, Br, Tl, Pb, Sc and Cd, r²SCAN in VASP came within 0.03 eV.", "limits": "This is one ordered interface at 0 K, with one dopant atom in each cell. It has no steps, dislocations, vacancies, clusters or second phases, which can dominate a real sample, and nothing tests whether so much of the dopant would dissolve.", "interface": "Calculated figures here are r²SCAN's, unless another method is named. The cell is a coherent (001) superlattice of 27 Å of Si and 29 Å of Ge, in the diamond structure, at r²SCAN's lattice constant of Si (a = 5.444 Å). The Ge is compressed by 4.1% in the plane. In r²SCAN the clean cell has a gap of only 0.17 eV on a k-mesh through Γ, so a small shift of the bands can move charge between the layers. The atoms and the period were relaxed in r²SCAN from the ideal lattice's sites. No intermixed or stepped interface was tried, and there are no dislocations.", "definitions": "The segregation energy is that of the cell with Ga on the lowest site found at the interface, less that with it on the lowest found in one side's interior, both in place of Ge or Si. It is negative where the dopant prefers the interface, which reaches from about 3.6 Å under the boundary to 2.9 Å over it. The boundary is the height at which Si, below, meets Ge. The energies in sites count from that lowest site at the interface. Every cell is neutral and has one dopant, so in an interior too the dopants form a sheet. Its carriers can pass to the other side, 1 to 2 nm away, so that reference isn't a bulk crystal's at a set Fermi level. The shift is the rise that the dopant gives to the bands of Ge against those of Si, from the electrostatic potential at each side's deep atoms, followed along its slope to the boundary. Only one of the cell's two interfaces is doped. An offset is the edge of Ge less that of Si. Ga was also tried as an interstitial, with DFT only where the potential put that near the lowest. Sites that replace different atoms are compared at the chemical potentials that the crystals Si and Ge set.", "dopant_density_in_1e14_per_cm2": 1.69, "segregation_energy_eV": {"from the interior of Si": {"r2SCAN": -0.53, "HSE06": -0.58}, "from the interior of Ge": {"r2SCAN": 0.11, "HSE06": 0.11}}, "band_offset_shift_eV": {"r2SCAN": null, "HSE06": null}, "lowest_site_at_the_interface": {"relaxed_in": "r2SCAN", "place": "the second atomic layer of Ge", "sort": "in place of Ge", "height_over_the_boundary_A": 2.2, "neighbours": "4 Ge at 2.39 to 2.40 Å", "replaces_atom": 85}, "partition_energy_eV": {"inside Ge less inside Si": {"r2SCAN": -0.64, "HSE06": -0.7}}, "band_offsets_eV": {"r2SCAN": {"clean": {"valence": 0.81, "conduction": 0.32}}, "HSE06": {"clean": {"valence": 0.87, "conduction": 0.27}}}, "at_a_lower_density_in_r2SCAN": {"dopant_density_in_1e14_per_cm2": 0.84, "segregation_energy_eV": {"from the interior of Si": -0.46, "from the interior of Ge": 0.11}, "band_offset_shift_eV": null, "neighbours_at_the_interface": "4 Ge at 2.39 Å"}, "sites": [{"relaxed_in": "r2SCAN", "place": "the interior of Si", "sort": "in place of Si", "height_over_the_boundary_A": -14.3, "neighbours": "4 Si at 2.38 Å", "replaces_atom": 37, "counts_as_the_interface": false, "energy_eV": {"r2SCAN": 0.53, "HSE06": 0.58}}, {"relaxed_in": "r2SCAN", "place": "the sixth atomic layer of Si", "sort": "in place of Si", "height_over_the_boundary_A": -7.5, "neighbours": "4 Si at 2.37 Å", "replaces_atom": 57, "counts_as_the_interface": false, "energy_eV": {"r2SCAN": 0.5}}, {"relaxed_in": "r2SCAN", "place": "the third atomic layer of Si", "sort": "in place of Si", "height_over_the_boundary_A": -3.4, "neighbours": "4 Si at 2.37 Å", "replaces_atom": 69, "counts_as_the_interface": true, "energy_eV": {"r2SCAN": 0.39}, "band_offset_shift_eV": {"r2SCAN": null}}, {"relaxed_in": "r2SCAN", "place": "the second atomic layer of Si", "sort": "in place of Si", "height_over_the_boundary_A": -2.1, "neighbours": "4 Si at 2.37 Å", "replaces_atom": 73, "counts_as_the_interface": true, "energy_eV": {"r2SCAN": 0.34}, "band_offset_shift_eV": {"r2SCAN": null}}, {"relaxed_in": "r2SCAN", "place": "the first atomic layer of Si", "sort": "in place of Si", "height_over_the_boundary_A": -0.7, "neighbours": "2 Si at 2.36 Å and 2 Ge at 2.41 Å", "replaces_atom": 77, "counts_as_the_interface": true, "energy_eV": {"r2SCAN": 0.18}, "band_offset_shift_eV": {"r2SCAN": null}}, {"relaxed_in": "r2SCAN", "place": "the first atomic layer of Ge", "sort": "in place of Ge", "height_over_the_boundary_A": 0.7, "neighbours": "2 Si at 2.36 Å and 2 Ge at 2.41 Å", "replaces_atom": 81, "counts_as_the_interface": true, "energy_eV": {"r2SCAN": 0.13, "HSE06": 0.13}, "band_offset_shift_eV": {"r2SCAN": null, "HSE06": null}}, {"relaxed_in": "r2SCAN", "place": "the second atomic layer of Ge", "sort": "in place of Ge", "height_over_the_boundary_A": 2.2, "neighbours": "4 Ge at 2.39 to 2.40 Å", "replaces_atom": 85, "counts_as_the_interface": true, "energy_eV": {"r2SCAN": 0.0, "HSE06": 0.0}, "band_offset_shift_eV": {"r2SCAN": null, "HSE06": null}}, {"relaxed_in": "r2SCAN", "place": "the interior of Ge", "sort": "in place of Ge", "height_over_the_boundary_A": 13.8, "neighbours": "4 Ge at 2.39 Å", "replaces_atom": 117, "counts_as_the_interface": false, "energy_eV": {"r2SCAN": -0.11, "HSE06": -0.11}}], "change_in_an_electrons_potential_energy": {"about": "In r²SCAN, with the dopant on that lowest site: the median over the other atoms in slices of 4 Å, against the deep atoms of Si.", "height_over_the_boundary_A": [-26, -22, -18, -14, -10, -6, -2, 2, 7, 10, 14, 18, 22, 25, 28], "eV": [-0.13, -0.1, -0.05, -0.01, 0.04, 0.09, 0.16, 0.14, -0.06, -0.16, -0.2, -0.2, -0.19, -0.17, -0.15]}, "why_null": ["For r²SCAN's shift, HSE06's shift, the lower density's shift and a shift in sites: the doped cell has a partly filled band or bent bands, so that the shift depends on where it's read."], "structures": {"about": "Cartesian positions in Å, both relaxed in r²SCAN. The doped one has the lowest site at the interface, and began from PET-MAD's relaxed structure. Atoms count from 1.", "cell": [[7.6995, 0.0, 0.0], [0.0, 7.6995, 0.0], [0.0, 0.0, 56.3538]], "boundary_z": 27.24, "clean": ["Si -0.001 0.001 0.698", "Si -0.001 3.850 0.698", "Si 3.849 0.000 0.698", "Si 3.849 3.850 0.699", "Si 1.924 0.000 2.054", "Si 1.924 3.850 2.054", "Si 5.774 0.000 2.054", "Si 5.774 3.850 2.054", "Si 1.924 1.925 3.415", "Si 1.924 5.775 3.416", "Si 5.774 1.925 3.415", "Si 5.774 5.775 3.416", "Si -0.001 1.925 4.776", "Si -0.001 5.775 4.776", "Si 3.849 1.925 4.776", "Si 3.849 5.775 4.776", "Si -0.001 0.000 6.136", "Si -0.001 3.850 6.136", "Si 3.849 0.000 6.137", "Si 3.849 3.850 6.136", "Si 1.924 0.000 7.497", "Si 1.924 3.850 7.497", "Si 5.774 0.001 7.497", "Si 5.774 3.850 7.497", "Si 1.924 1.925 8.858", "Si 1.924 5.775 8.857", "Si 5.774 1.926 8.857", "Si 5.774 5.775 8.857", "Si -0.001 1.925 10.218", "Si -0.001 5.775 10.218", "Si 3.849 1.925 10.218", "Si 3.849 5.775 10.218", "Si -0.001 0.000 11.578", "Si -0.001 3.850 11.578", "Si 3.849 0.000 11.578", "Si 3.849 3.850 11.578", "Si 1.924 0.000 12.939", "Si 1.924 3.850 12.939", "Si 5.774 0.000 12.939", "Si 5.774 3.850 12.939", "Si 1.924 1.925 14.299", "Si 1.924 5.775 14.299", "Si 5.774 1.925 14.299", "Si 5.774 5.775 14.299", "Si -0.001 1.925 15.660", "Si -0.001 5.774 15.660", "Si 3.849 1.925 15.660", "Si 3.849 5.775 15.660", "Si -0.001 0.000 17.020", "Si -0.001 3.850 17.020", "Si 3.849 0.000 17.020", "Si 3.849 3.850 17.020", "Si 1.924 0.000 18.381", "Si 1.924 3.850 18.381", "Si 5.774 0.000 18.381", "Si 5.774 3.850 18.381", "Si 1.925 1.925 19.741", "Si 1.924 5.775 19.741", "Si 5.774 1.925 19.741", "Si 5.774 5.775 19.741", "Si 0.000 1.924 21.102", "Si -0.001 5.774 21.102", "Si 3.850 1.924 21.102", "Si 3.849 5.774 21.101", "Si -0.001 -0.001 22.462", "Si -0.001 3.849 22.462", "Si 3.849 -0.001 22.462", "Si 3.849 3.849 22.462", "Si 1.924 -0.001 23.822", "Si 1.924 3.849 23.823", "Si 5.773 0.000 23.822", "Si 5.774 3.849 23.823", "Si 1.924 1.924 25.184", "Si 1.925 5.774 25.184", "Si 5.774 1.924 25.184", "Si 5.774 5.774 25.184", "Si -0.001 1.924 26.540", "Si 0.000 5.774 26.540", "Si 3.849 1.924 26.540", "Si 3.849 5.774 26.540", "Ge -0.002 -0.001 27.943", "Ge -0.001 3.849 27.943", "Ge 3.848 -0.001 27.943", "Ge 3.849 3.849 27.943", "Ge 1.923 0.000 29.405", "Ge 1.924 3.849 29.405", "Ge 5.773 -0.001 29.405", "Ge 5.774 3.850 29.404", "Ge 1.925 1.925 30.861", "Ge 1.925 5.774 30.861", "Ge 5.775 1.925 30.861", "Ge 5.775 5.774 30.861", "Ge 0.000 1.925 32.319", "Ge 0.000 5.775 32.319", "Ge 3.850 1.925 32.318", "Ge 3.850 5.774 32.319", "Ge -0.001 0.000 33.777", "Ge -0.001 3.850 33.777", "Ge 3.849 0.000 33.776", "Ge 3.848 3.849 33.777", "Ge 1.924 0.001 35.235", "Ge 1.924 3.850 35.235", "Ge 5.774 0.000 35.235", "Ge 5.774 3.850 35.235", "Ge 1.925 1.925 36.694", "Ge 1.924 5.775 36.692", "Ge 5.775 1.925 36.693", "Ge 5.774 5.775 36.693", "Ge 0.000 1.924 38.151", "Ge -0.001 5.775 38.151", "Ge 3.850 1.926 38.151", "Ge 3.849 5.775 38.151", "Ge 0.000 0.000 39.610", "Ge -0.001 3.850 39.609", "Ge 3.849 0.001 39.609", "Ge 3.849 3.851 39.609", "Ge 1.925 0.001 41.067", "Ge 1.924 3.851 41.067", "Ge 5.774 0.000 41.067", "Ge 5.774 3.850 41.067", "Ge 1.924 1.926 42.525", "Ge 1.924 5.775 42.525", "Ge 5.774 1.925 42.525", "Ge 5.774 5.774 42.526", "Ge -0.001 1.926 43.983", "Ge -0.001 5.775 43.983", "Ge 3.849 1.925 43.983", "Ge 3.849 5.775 43.983", "Ge 0.000 0.001 45.441", "Ge 0.000 3.850 45.441", "Ge 3.850 0.000 45.441", "Ge 3.850 3.850 45.442", "Ge 1.925 0.000 46.899", "Ge 1.925 3.849 46.899", "Ge 5.775 0.001 46.899", "Ge 5.775 3.851 46.900", "Ge 1.924 1.925 48.357", "Ge 1.924 5.774 48.357", "Ge 5.773 1.926 48.357", "Ge 5.774 5.776 48.357", "Ge -0.001 1.925 49.815", "Ge 0.000 5.775 49.816", "Ge 3.849 1.925 49.816", "Ge 3.849 5.775 49.815", "Ge 0.000 0.001 51.274", "Ge 0.000 3.850 51.273", "Ge 3.850 0.000 51.273", "Ge 3.850 3.851 51.273", "Ge 1.925 0.001 52.732", "Ge 1.925 3.850 52.731", "Ge 5.775 0.000 52.731", "Ge 5.775 3.850 52.731", "Ge 1.924 1.926 54.187", "Ge 1.924 5.775 54.187", "Ge 5.774 1.925 54.187", "Ge 5.774 5.775 54.187", "Ge -0.001 1.925 55.649", "Ge -0.001 5.775 55.649", "Ge 3.849 1.925 55.649", "Ge 3.849 5.775 55.649"], "doped": ["Si 0.001 0.002 0.707", "Si 0.001 3.852 0.707", "Si 3.851 0.002 0.706", "Si 3.851 3.852 0.707", "Si 1.926 0.002 2.061", "Si 1.926 3.852 2.061", "Si 5.776 0.002 2.061", "Si 5.776 3.852 2.061", "Si 1.926 1.927 3.422", "Si 1.926 5.777 3.422", "Si 5.776 1.927 3.422", "Si 5.776 5.777 3.422", "Si 0.001 1.927 4.782", "Si 0.001 5.777 4.782", "Si 3.851 1.927 4.782", "Si 3.851 5.777 4.782", "Si 0.001 0.002 6.141", "Si 0.001 3.852 6.142", "Si 3.851 0.002 6.141", "Si 3.851 3.852 6.142", "Si 1.926 0.002 7.501", "Si 1.926 3.852 7.501", "Si 5.775 0.002 7.501", "Si 5.775 3.852 7.501", "Si 1.925 1.927 8.861", "Si 1.925 5.777 8.861", "Si 5.775 1.927 8.861", "Si 5.775 5.777 8.861", "Si 0.000 1.927 10.220", "Si 0.001 5.777 10.220", "Si 3.850 1.927 10.220", "Si 3.850 5.777 10.220", "Si 0.000 0.002 11.580", "Si 0.000 3.852 11.579", "Si 3.850 0.002 11.580", "Si 3.850 3.852 11.579", "Si 1.925 0.002 12.940", "Si 1.925 3.852 12.939", "Si 5.775 0.002 12.939", "Si 5.775 3.852 12.939", "Si 1.925 1.928 14.299", "Si 1.925 5.777 14.299", "Si 5.775 1.928 14.299", "Si 5.775 5.777 14.299", "Si 0.000 1.928 15.659", "Si 0.000 5.777 15.659", "Si 3.850 1.928 15.659", "Si 3.850 5.777 15.658", "Si -0.001 0.003 17.017", "Si 0.000 3.853 17.019", "Si 3.850 0.003 17.017", "Si 3.850 3.853 17.019", "Si 1.925 0.002 18.375", "Si 1.925 3.852 18.379", "Si 5.775 0.003 18.378", "Si 5.774 3.852 18.379", "Si 1.924 1.925 19.736", "Si 1.925 5.779 19.736", "Si 5.774 1.927 19.738", "Si 5.774 5.778 19.738", "Si 0.001 1.926 21.096", "Si 0.001 5.780 21.096", "Si 3.848 1.926 21.096", "Si 3.848 5.780 21.097", "Si 0.000 0.004 22.459", "Si 0.004 3.853 22.451", "Si 3.848 0.004 22.459", "Si 3.844 3.853 22.451", "Si 1.924 0.004 23.821", "Si 1.924 3.853 23.817", "Si 5.774 0.004 23.819", "Si 5.774 3.853 23.797", "Si 1.924 1.930 25.181", "Si 1.924 5.777 25.181", "Si 5.774 1.941 25.164", "Si 5.774 5.765 25.164", "Si -0.010 1.922 26.528", "Si -0.010 5.784 26.527", "Si 3.858 1.922 26.527", "Si 3.858 5.783 26.527", "Ge 0.024 0.003 27.926", "Ge 0.009 3.853 27.933", "Ge 3.825 0.002 27.925", "Ge 3.839 3.852 27.933", "Ga 1.925 0.001 29.380", "Ge 1.924 3.852 29.419", "Ge 5.774 0.002 29.357", "Ge 5.774 3.851 29.390", "Ge 1.924 1.898 30.851", "Ge 1.925 5.804 30.852", "Ge 5.774 1.916 30.842", "Ge 5.774 5.787 30.843", "Ge 0.006 1.937 32.307", "Ge 0.006 5.762 32.307", "Ge 3.843 1.937 32.307", "Ge 3.844 5.762 32.307", "Ge -0.003 0.000 33.763", "Ge -0.014 3.849 33.787", "Ge 3.854 0.000 33.762", "Ge 3.865 3.849 33.787", "Ge 1.926 -0.002 35.221", "Ge 1.926 3.848 35.227", "Ge 5.775 -0.001 35.229", "Ge 5.776 3.848 35.255", "Ge 1.927 1.921 36.688", "Ge 1.927 5.775 36.688", "Ge 5.777 1.916 36.700", "Ge 5.777 5.780 36.700", "Ge 0.006 1.920 38.151", "Ge 0.005 5.775 38.151", "Ge 3.849 1.920 38.151", "Ge 3.849 5.775 38.151", "Ge 0.007 -0.002 39.613", "Ge 0.004 3.848 39.607", "Ge 3.850 -0.002 39.613", "Ge 3.852 3.848 39.607", "Ge 1.928 -0.002 41.073", "Ge 1.928 3.848 41.067", "Ge 5.778 -0.002 41.066", "Ge 5.778 3.848 41.065", "Ge 1.928 1.924 42.528", "Ge 1.928 5.771 42.528", "Ge 5.778 1.923 42.525", "Ge 5.778 5.772 42.525", "Ge 0.003 1.924 43.985", "Ge 0.003 5.772 43.985", "Ge 3.854 1.924 43.985", "Ge 3.854 5.772 43.985", "Ge 0.003 -0.002 45.444", "Ge 0.002 3.848 45.445", "Ge 3.853 -0.002 45.443", "Ge 3.853 3.848 45.445", "Ge 1.928 -0.001 46.903", "Ge 1.928 3.849 46.903", "Ge 5.777 -0.001 46.903", "Ge 5.778 3.849 46.905", "Ge 1.927 1.924 48.362", "Ge 1.927 5.774 48.362", "Ge 5.777 1.924 48.363", "Ge 5.777 5.774 48.363", "Ge 0.002 1.925 49.822", "Ge 0.002 5.775 49.822", "Ge 3.852 1.925 49.822", "Ge 3.852 5.775 49.822", "Ge 0.002 0.000 51.281", "Ge 0.002 3.850 51.281", "Ge 3.851 0.000 51.281", "Ge 3.851 3.850 51.281", "Ge 1.926 0.001 52.739", "Ge 1.926 3.851 52.739", "Ge 5.776 0.001 52.739", "Ge 5.776 3.851 52.739", "Ge 1.926 1.926 54.196", "Ge 1.926 5.776 54.196", "Ge 5.776 1.926 54.196", "Ge 5.776 5.776 54.196", "Ge 0.001 1.927 55.657", "Ge 0.001 5.777 55.657", "Ge 3.851 1.927 55.657", "Ge 3.851 5.777 55.657"]}, "notes_on_the_results": {"warnings": ["In r²SCAN Ga lies lower inside Ge than on any site that was found at the interface."]}, "run_times": ["r²SCAN relaxation in our DFT code, 21 runs (160 atoms): 106 to 401 s each on 16 vCPUs (AMD EPYC).", "search of the dopant's sites with the learned potential PET-MAD (160 atoms): 281 s on 16 vCPUs (Intel Xeon).", "r²SCAN single point in our DFT code, 20 runs (2 to 160 atoms): 4 to 330 s each on 16 vCPUs (AMD EPYC).", "r²SCAN single point in our DFT code, 13 runs (160 to 320 atoms): 180 to 709 s each on 32 vCPUs (AMD EPYC).", "HSE06 single point in our DFT code, 10 runs (160 atoms): 99 to 300 s each on 32 vCPUs (AMD EPYC).", "HSE06 single point in our DFT code, 2 runs (2 atoms): 7 to 8 s each on 16 vCPUs (AMD EPYC).", "r²SCAN relaxation in our DFT code, 4 runs (320 atoms): 99 to 252 s each on 32 vCPUs (AMD EPYC).", "r²SCAN band edges of a bulk crystal in our DFT code, 4 runs (2 atoms): 4 to 6 s each on 16 vCPUs (AMD EPYC).", "HSE06 band edges of a bulk crystal in our DFT code, 2 runs (2 atoms): 6 to 8 s each on 16 vCPUs (AMD EPYC)."]}